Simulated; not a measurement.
{"formula": "Zr3NiRhPdAl3", "space_group": "P-6", "property": "plasma frequency and Fermi velocity", "method": {"name": "r²SCAN", "program": "The DFT code and BoltzTraP2 26.3.1", "known_error": "In our tests on 28 metals, its plasma frequencies missed the measured ones by 13% in the median and were mostly too high, most of all in the magnets Fe and FeSn, at 1.7 and 2.6 times the measured."}, "notes": ["BoltzTraP2 interpolated the bands from 406 irreducible k-points. The sums over the Fermi surface are at 300 K, without spin–orbit coupling. The plasma frequency is Drude's, unscreened. All electrons are taken to have one mean free path λ, which isn't calculated. Correlations that make electrons heavier are left out."], "caution": "Some of these results are doubtful; see the notes after them.", "values": {"plasma_frequency_eV": 2.96, "rms_fermi_velocity_1e5_m_per_s": 4.02, "resistivity_times_mean_free_path_1e-16_ohm_m2": 26.0, "lowest_plasma_frequency_eV": 1.18, "highest_plasma_frequency_eV": 4.84, "resistivity_times_mean_free_path_along_best_axis_1e-16_ohm_m2": 10.3, "resistivity_times_mean_free_path_along_worst_axis_1e-16_ohm_m2": 111}, "structure": {"cell": {"a": 7.152, "c": 3.432}, "sites": [["Zr", "3j", 0.0091, 0.4053, 0], ["Ni", "1a", 0, 0, 0], ["Rh", "1d", "1/3", "2/3", 0.5], ["Pd", "1f", "2/3", "1/3", 0.5], ["Al", "3k", 0.2468, 0.2442, 0.5]], "relaxed_in": "r²SCAN", "starting_structure": "a calculated one from the Open Quantum Materials Database"}, "ground_state": {"method": "r²SCAN", "program": "dft", "energy_above_hull_meV_per_atom": 0, "magnetic_order": "none"}, "notes_on_the_results": {"notes": ["The plasma frequency is 1.18 eV in the ab plane and 4.84 along c, with a root mean square of 2.96. On their own k-mesh, these sums have 0.35 states per eV and atom at the Fermi level.", "The resistivity times λ is 111 × 10⁻¹⁶ Ω m² in the ab plane and 10.3 along c, with a harmonic mean of 26.0.", "Its free electrons move almost only along one direction. Such a metal often opens a gap by a Peierls distortion, which needs a larger cell or less symmetry than the relaxation allows."]}, "run_times": {"this_property": ["r²SCAN single point with band energies (9 atoms, 432 k-points, bands at 72 k-points): 24 s on 4 vCPUs (AMD EPYC).", "r²SCAN single point with band energies, 4 runs (9 atoms, 432 k-points): from 13 s (bands at 150 k-points) to 17 s (bands at 320 k-points) on 16 vCPUs (AMD EPYC), summing to 58 s.", "BoltzTraP2, band interpolation and Boltzmann transport, 3 runs (9 atoms, 6 bands): from 3 s (150 irreducible k-points) to 5 s (406 irreducible k-points) on 4 vCPUs (AMD EPYC), summing to 12 s.", "Together these used 18 vCPU-minutes."]}}